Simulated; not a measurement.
{"formula": "AgBiF5", "space_group": "C2/c", "property": "orbital make-up of the electronic states", "method": {"name": "r²SCAN, with Löwdin's projections of the states", "program": "our DFT code", "known_error": "In our tests on 61 crystals, our DFT code and VASP agreed within 0.05 eV on a centre and 1 point on a share nine times in ten, but another choice of orbitals often changes a share by 10 to 60% of itself, and typically moves a centre by 0.1 eV, or by 0.3 for an early metal's d and 0.7 for a metal's p."}, "notes": ["Our DFT code projects the states on free atoms' orbitals, made orthogonal by Löwdin's method, and our own script averages over energy, so counts and shares are approximate.", "A shell's centre is the mean energy of the middle 80% of its filled states, over all its element's atoms, and its marks are the means around their 10% and 90% points. Its count includes its share of the bonds, so a formally empty shell has one too.", "What a shell has below the lowest energy that is counted, as in the 2s bands of N, O and F, is left out, so its count can be short.", "Energies are from the valence-band top, and states are counted down to −12 eV, or −17 for Bi 6s. A shell may have gaps between its marks, so its centre is a mean and needn't be a level. Weight in a distant band can pull a mark far out, and the centre too.", "The shares of the highest filled and the lowest empty state are means over any states that are degenerate with them. Those within 0.3 eV can differ, since a flatter band nearby can outweigh that state.", "The rest of the states lies in shells that aren't named, such as most elements' outer s, or in no orbital, as between the atoms. Most metals' empty p shells aren't projected on, so their neighbours' counts and shares take in part of that weight.", "These states are calculated without spin–orbit coupling, which would split Bi 6p.", "The remaining notes are on the crystal's structure and ground state.", "r²SCAN can choose the wrong magnetic order, or give one to a crystal that really has none."], "caution": "The crystal's structure or ground state is in some doubt; see the notes after the results.", "structure": {"cell": {"a": 9.279, "b": 7.639, "c": 7.565, "beta": 112.9}, "sites": [["Ag", "4a", 0, 0, 0], ["Bi", "4e", 0, 0.4504, 0.25], ["F", "4e", 0, 0.1242, 0.25], ["F", "8f", 0.0058, 0.3352, 0.9488], ["F", "8f", 0.2413, 0.0309, 0.6298]], "relaxed_in": "r²SCAN", "starting_structure": "a calculated one from the Alexandria database"}, "values": {"filled_shells": {"Ag 4d": {"electrons_per_atom": 9.3, "centre_eV": -2.47, "lower_mark_eV": -5.1, "upper_mark_eV": -1.0}, "Bi 6s": {"electrons_per_atom": 1.8, "centre_eV": -7.69, "lower_mark_eV": -9.8, "upper_mark_eV": -1.0}, "Bi 6p": {"electrons_per_atom": 0.9, "centre_eV": -4.62, "lower_mark_eV": -5.7, "upper_mark_eV": -2.3}, "F 2p": {"electrons_per_atom": 5.6, "centre_eV": -3.42, "lower_mark_eV": -5.4, "upper_mark_eV": -1.8}}, "shares_within_0.3_eV_of_the_valence_band_top_percent": {"F 2p": 48, "Ag 4d": 38, "Bi 6s": 9, "Bi 6p": 2, "the rest": 3}, "shares_within_0.3_eV_of_the_conduction_band_bottom_percent": {"Ag 4d": 56, "F 2p": 35, "Bi 6s": 3, "Bi 6p": 2, "the rest": 3}, "shares_of_the_highest_filled_state_percent": {"F 2p": 50, "Ag 4d": 36, "Bi 6s": 10, "Bi 6p": 2, "the rest": 2}, "shares_of_the_lowest_empty_state_percent": {"Ag 4d": 62, "F 2p": 30, "Bi 6p": 3, "the rest": 5}}, "ground_state": {"method": "r²SCAN", "program": "our DFT code", "energy_above_hull_meV_per_atom": 58, "magnetic_order": "antiferromagnetic"}, "notes_on_the_results": {"notes": ["The remaining notes are on the crystal's structure and ground state.", "The ground state's band edges weren't searched for again with spin–orbit coupling, so its gap with that may be too wide.", "Without a U, the gap in r²SCAN of a compound with moments on an open d shell can be several times too narrow."]}, "run_times": {"this_property": ["Our DFT code, r²SCAN single point with density of states (28 atoms, 80 k-points, 448-point k-mesh for the density of states, spin-polarised): 83 s on 16 vCPUs (AMD EPYC)."]}}